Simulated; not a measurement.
{"formula": "La2MoSiO8", "space_group": "P2_1/c", "property": "relaxed structure and formation energy", "method": {"name": "r²SCAN", "program": "dft", "known_error": "On oxides and halides in our tests, it missed measured formation enthalpies by 0.07 eV per atom and volumes by 1% on average. Its competing phases and elements may have used any of our builds. Put on one zero, their energies agreed within 0.13 meV per atom in nine of ten, but about one magnetic run in fifty ended in another state."}, "notes": ["A learned potential took the relaxation's first steps, and DFT finished it. No distortion of lower symmetry was looked for, except any that an order of spins or orbitals brings, so the crystal may be unstable against one.", "The hull is built from a list of measured and predicted phases of these elements, in the same method. Most of those were relaxed by a learned potential and then loosely by DFT, which in a few left the potential's cell as it was.", "In our tests the cohesive energies of 22 transition metals missed by 0.4 eV per atom on average, and a compound carries its elements' errors in proportion.", "A label such as La1 counts that element's sites, in the structure's order.", "Our list of phases has no other structure of this formula, so none was compared.", "In a wide-gap oxide of Ti, V, Nb, Ta, Mo or W, the gap in r²SCAN is typically 0 to 15% below the measured edge of absorption, by our tests."], "structure": {"cell": {"a": 10.349, "b": 11.941, "c": 5.195, "beta": 90.8}, "sites": [["La", "4e", 0.099, 0.1284, 0.0058], ["La", "4e", 0.3361, 0.625, 0.5069], ["Mo", "4e", 0.3787, 0.1296, 0.5006], ["Si", "4e", 0.1268, 0.6165, 0.0102], ["O", "4e", 0.0017, 0.6869, 0.9024], ["O", "4e", 0.0858, 0.5557, 0.2797], ["O", "4e", 0.181, 0.5334, 0.7848], ["O", "4e", 0.2509, 0.6951, 0.0953], ["O", "4e", 0.2577, 0.211, 0.3416], ["O", "4e", 0.3082, 0.0576, 0.7604], ["O", "4e", 0.4513, 0.0439, 0.2629], ["O", "4e", 0.4967, 0.7114, 0.8539]], "relaxed_in": "r²SCAN", "before_relaxation": {"source": "a calculated one from the Open Quantum Materials Database", "space_group": "P2_1/c", "cell": {"a": 10.29, "b": 11.849, "c": 5.174, "beta": 90.78}, "sites": [["La", "4e", 0.0989, 0.1288, 0.0045], ["La", "4e", 0.3389, 0.6249, 0.5087], ["Mo", "4e", 0.3771, 0.1285, 0.4991], ["Si", "4e", 0.1279, 0.6161, 0.0095], ["O", "4e", 0.0032, 0.6882, 0.8972], ["O", "4e", 0.0841, 0.555, 0.2803], ["O", "4e", 0.1841, 0.531, 0.7847], ["O", "4e", 0.2543, 0.6947, 0.0967], ["O", "4e", 0.2545, 0.2122, 0.3393], ["O", "4e", 0.3062, 0.056, 0.7646], ["O", "4e", 0.4535, 0.0425, 0.2581], ["O", "4e", 0.4977, 0.7127, 0.8508]]}}, "values": {"formation_energy_eV_per_atom": -3.183, "energy_above_hull_meV_per_atom": 0, "cohesive_energy_eV_per_atom": 6.59, "band_gap_eV": 3.11, "gap_is_direct": true, "least_direct_gap_eV": 3.11, "density_g_per_cm3": 5.48, "volume_Å3_per_atom": 13.37, "magnetic_order": "none", "dimensions_of_bonding": 3, "is_polar": false, "nearest_neighbours_Å": {"Si–O": 1.64, "Mo–O": 1.77, "La–O": 2.37}, "neighbours": {"La1": "8 O at 2.39 to 2.67 Å [LaO₈ triangular dodecahedron; 1 more O at 3.33 Å]", "La2": "9 O at 2.37 to 2.95 Å [1 more O at 3.30 Å]", "Mo": "4 O (1 at 1.77 and 3 at 1.78 Å) [MoO₄ tetrahedron, angles 104 to 116°]", "Si": "4 O (3 at 1.64 and 1 at 1.65 Å) [SiO₄ tetrahedron, angles 104 to 116°]", "O1, O3 and O4": "1 Si at 1.64 to 1.65 Å and 2 La at 2.37 to 2.55 Å", "O2": "1 Si at 1.64 Å and 3 La (1 at 2.39, 1 at 2.50 and 1 at 2.95 Å)", "O5, O6, O7 and O8": "1 Mo at 1.77 to 1.78 Å and 2 La at 2.54 to 2.80 Å"}, "shortest_distances_of_other_pairs_Å": {"La–Si": 3.35, "La–La": 3.69, "Si–Si": 3.83, "La–Mo": 3.84, "Mo–Mo": 3.87, "Mo–Si": 3.93}, "lowest_mixture_of_other_formulas": [{"formula": "La2Mo2O9", "space_group": "P-1", "share_of_atoms": 0.542, "formation_energy_eV_per_atom": -2.894, "structure_is_by_analogy": true}, {"formula": "La2Si2O7", "space_group": "P-1", "share_of_atoms": 0.458, "formation_energy_eV_per_atom": -3.49, "structure_is_from": "the Materials Project"}], "energy_above_that_mixture_meV_per_atom": -16}, "notes_on_the_results": {"notes": ["Through its 8 O, La1 shares a face with 1 La, edges with 3 La, and corners with 1 La, 3 Mo and 5 Si. Through its 9 O, La2 shares a face with 1 La, edges with 3 La and 1 Si, and corners with 1 La, 5 Mo and 2 Si. Through its 4 O, Mo shares corners with 8 La. Through its 4 O, Si shares an edge with 1 La, and corners with 7 La.", "The formation energy is relative to double hcp La, bcc Mo, diamond Si and O₂ molecules.", "The relaxed crystal is itself among the listed phases, one from OQMD.", "No moments survive from a start with parallel spins.", "The band gap is direct, at a point near k = (0.03, 0, −0.24). The conduction bands are as low at a point near k = (0.19, 0.01, 0.18), to within 0.01 eV. Here k is in the reciprocal axes of the conventional cell."]}, "run_times": {"relaxation_and_ground_state": ["The learned potential PET-MAD, first guess at the structure, which DFT may not use (48 atoms): 15 s on 4 vCPUs (Intel Xeon).", "r²SCAN single point, 2 runs (48 atoms): 15 s (20 k-points, spin-polarised) and 23 s (72 k-points) on 16 vCPUs (AMD EPYC).", "r²SCAN relaxation (48 atoms, 20 k-points, 8 steps): 25 s on 16 vCPUs (AMD EPYC).", "r²SCAN single point with band energies, 3 runs (48 atoms, 20 k-points): from 12 s (bands at 10 k-points) to 32 s (bands at 62 k-points) on 16 vCPUs (AMD EPYC), summing to 61 s.", "Together these used 34 vCPU-minutes."]}}